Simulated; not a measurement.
{"formula": "Sn3SbSe6", "space_group": "P2_1/m", "property": "orbital make-up of the electronic states", "method": {"name": "r²SCAN+rVV10, with Löwdin's projections of the states", "program": "our DFT code", "known_error": "In our tests on 61 crystals, our DFT code and VASP agreed within 0.05 eV on a centre and 1 point on a share nine times in ten, but another choice of orbitals often changes a share by 10 to 60% of itself, and typically moves a centre by 0.1 eV, or by 0.3 for an early metal's d and 0.7 for a metal's p."}, "notes": ["Our DFT code projects the states on free atoms' orbitals, made orthogonal by Löwdin's method, and our own script averages over energy, so counts and shares are approximate.", "A shell's centre is the mean energy of the middle 80% of its filled states, over all its element's atoms, and its marks are the means around their 10% and 90% points. Its count includes its share of the bonds, so a formally empty shell has one too.", "Energies are from the Fermi level, and states are counted down to −17 eV. A shell may have gaps between its marks, so its centre is a mean and needn't be a level. Weight in a distant band can pull a mark far out, and the centre too.", "Densities of states are of both spins, and are converged to about 5%, except beside narrow peaks and in dips. Those at the Fermi level are averaged over about 0.1 eV, so beside a steep edge they take in its tail.", "The rest of the states lies in shells that aren't named, such as most elements' outer s, or in no orbital, as between the atoms.", "These states are calculated without spin–orbit coupling, which would split Sb 5p, Se 4p and Sn 5p."], "structure": {"cell": {"a": 10.097, "b": 3.952, "c": 13.768, "beta": 99.49}, "sites": [["Sn", "2e", 0.0653, 0.25, 0.2877], ["Sn", "2e", 0.4236, 0.25, 0.819], ["Sn", "2e", 0.6451, 0.25, 0.572], ["Sb", "2e", 0.8356, 0.25, 0.0484], ["Se", "2e", 0.3357, 0.25, 0.2882], ["Se", "2e", 0.3504, 0.25, 0.0095], ["Se", "2e", 0.3765, 0.25, 0.5687], ["Se", "2e", 0.765, 0.25, 0.239], ["Se", "2e", 0.9131, 0.25, 0.5726], ["Se", "2e", 0.9542, 0.25, 0.8699]], "relaxed_in": "r²SCAN+rVV10", "starting_structure": "a calculated one from the Alexandria database"}, "values": {"filled_shells": {"Sn 5s": {"electrons_per_atom": 1.6, "centre_eV": -6.88, "lower_mark_eV": -11.2, "upper_mark_eV": -1.5}, "Sn 5p": {"electrons_per_atom": 1.9, "centre_eV": null, "lower_mark_eV": null, "upper_mark_eV": -2.0}, "Sb 5s": {"electrons_per_atom": 1.9, "centre_eV": -8.82, "lower_mark_eV": -13.1, "upper_mark_eV": -1.4}, "Sb 5p": {"electrons_per_atom": 2.4, "centre_eV": null, "lower_mark_eV": null, "upper_mark_eV": -2.5}, "Se 4p": {"electrons_per_atom": 4.4, "centre_eV": -3.14, "lower_mark_eV": -6.4, "upper_mark_eV": -1.4}}, "states_at_the_fermi_level_per_eV_per_atom": 0.26, "mean_states_per_eV_per_atom_in_ranges_from_the_fermi_level": {"−1.5 to 0 eV": 0.27, "−0.3 to 0 eV": 0.24, "0 to 0.3 eV": 0.22, "0 to 1.5 eV": 0.27}, "shares_at_the_fermi_level_percent": {"Se 4p": 56, "Sn 5s": 25, "Sn 5p": 8, "Sb 5p": 3, "Sb 5s": 3, "the rest": 5}, "states_at_the_fermi_level_per_eV_per_atom_of_its_element": {"Sn 5s": 0.22, "Sn 5p": 0.072, "Sb 5s": 0.072, "Sb 5p": 0.091, "Se 4p": 0.25}}, "ground_state": {"method": "r²SCAN+rVV10", "program": "our DFT code", "energy_above_hull_meV_per_atom": 41, "magnetic_order": "none"}, "notes_on_the_results": {"notes": ["Part of Sn 5p lies far down, among the s bands, which pull its lower mark down to −13.7 eV, and can pull its centre too, which comes out at −5.22 eV, so neither is given as a value.", "Part of Sb 5p lies far down, among the s bands, which pull its lower mark down to −11.9 eV, and can pull its centre too, which comes out at −4.87 eV, so neither is given as a value.", "Within 1.5 eV of the Fermi level the density of states, per eV and atom and averaged over about 0.1 eV, is highest (0.72) at the lower end of that range. Within 1.5 eV of the Fermi level it is lowest (0.13) at −0.70 eV."]}, "run_times": {"this_property": ["Our DFT code, r²SCAN+rVV10 single point with density of states (20 atoms, 108 k-points, 595-point k-mesh for the density of states): 2.6 min on 16 vCPUs (AMD EPYC)."]}}